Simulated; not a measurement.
{"series": "Wet etching of SiCl(OH)₂–NHSiH₃, with 3 further water molecules", "what_changes": "the etchant", "about": "These values are gathered from the members' own records, and the series may have further members that aren't given here. A pair of members is compared in the methods that have both. The methods disagree on it if two put it in opposite orders, each by more than any stated margin, and it's otherwise too close to tell if one is within that margin. Signs are counted likewise. A percentage is null where the mean size is within the margin. Agreement between methods doesn't show that they're right.", "quantities": [{"quantity": "the free-energy barrier at 25 °C, in kJ/mol, as the largest rise from the separate reactants, their complex or an intermediate", "methods_and_checks": ["Each cluster is a free molecule, whose name gives the bond that breaks after a dash, or as atoms 1 and 2 of its SMILES, and one step's rate isn't a film's etch rate. The functionals' values are def2-TZVPD single points by PySCF 2.15.1, in SMD water unless another continuum is named, on B3LYP-D4's structures, which a learned potential proposed, and with B3LYP-D4's vibrations. Any CCSD(T) is Psi4 1.11's DLPNO, with MP2's correction to the basis limit and ωB97M-V's solvation. The separate reactants are the cluster alone, and the etchant with its waters, each at 1 mol/L but for water, which is pure. Every method's barrier is along the path whose top is the lowest found by ωB97M-V, though it may start from a minimum beside that path, and every method's highest free energy is on that same path, which needn't be the lowest by the other methods. These calculations missed their check against measurements. ωB97M-V's barriers are 13 kJ/mol (17%) off on average for molecules in water, and order 49 of 53 clearly different pairs rightly, but its differences are about as far off as the measured ones are large. Against films' etch rates it's 27 kJ/mol (30%) off for Si, Ge and their compounds, and 44 (54%) too low for metals' oxides. It orders only 24 of 35 clear pairs of films rightly, and wrongly makes nitride faster than silica in dilute HF, and Ge slower than Si in H₂O₂.", {"for": ["OH⁻", "H₃O⁺ (hydrolysis)", "water, helped by H₃PO₄", "water, helped by NH₃", "OH⁻ with N(CH₃)₄⁺"], "about": "Water's own path also runs in such a bath, so a barrier above water's doesn't mean that this etchant slows the step."}, {"for": ["two HF", "HF with H₃O⁺", "F⁻ with NH₄⁺", "HF₂⁻ with NH₄⁺", "HF with HCl", "HF with H₃PO₄", "H₃PO₄ with H₃O⁺", "OH⁻ with N(CH₃)₄⁺"], "about": "The etchant's parts start together, and the cost of bringing them together from a dilute bath is left out."}], "members": [{"member": "water", "note": "Associative.", "ωB97M-V": 56.8, "PBE0-D3(BJ)": 53.7, "r²SCAN-D4": 47.2, "LC-ωPBE-D3(BJ)": 59.3, "CCSD(T)": 66.6, "ωB97M-V in C-PCM": 60.5}, {"member": "OH⁻", "note": "Associative. Its record lists a doubt.", "ωB97M-V": 76.3, "PBE0-D3(BJ)": 66.9, "r²SCAN-D4": 62.5, "LC-ωPBE-D3(BJ)": 68.2, "CCSD(T)": 78.0, "ωB97M-V in C-PCM": 77.5}, {"member": "H₃O⁺ (hydrolysis)", "note": "Associative.", "ωB97M-V": 54.2, "PBE0-D3(BJ)": 57.7, "r²SCAN-D4": 56.6, "LC-ωPBE-D3(BJ)": 57.4, "CCSD(T)": 56.3, "ωB97M-V in C-PCM": 49.8}, {"member": "HF", "note": "Associative.", "ωB97M-V": 42.8, "PBE0-D3(BJ)": 44.7, "r²SCAN-D4": 38.7, "LC-ωPBE-D3(BJ)": 44.0, "CCSD(T)": 53.0, "ωB97M-V in C-PCM": 50.8}, {"member": "F⁻", "note": "Associative.", "ωB97M-V": 78.7, "PBE0-D3(BJ)": 70.1, "r²SCAN-D4": 62.8, "LC-ωPBE-D3(BJ)": 74.9, "CCSD(T)": 85.1, "ωB97M-V in C-PCM": 79.8}, {"member": "two HF", "note": "Associative. Its zero leaves out the coming together of HF and HF from a dilute bath, whose free energy is +4 kJ/mol by ωB97M-V at 1 mol/L, from three waters round each.", "ωB97M-V": 48.2, "PBE0-D3(BJ)": 52.4, "r²SCAN-D4": 43.9, "LC-ωPBE-D3(BJ)": 53.5, "CCSD(T)": 58.7, "ωB97M-V in C-PCM": 57.4}, {"member": "H₂F₃⁻", "note": "Associative.", "ωB97M-V": 33.5, "PBE0-D3(BJ)": 37.8, "r²SCAN-D4": 29.3, "LC-ωPBE-D3(BJ)": 41.0, "ωB97M-V in C-PCM": 38.1}, {"member": "HF with H₃O⁺", "note": "Associative. Its zero leaves out the coming together of HF and H₃O⁺ from a dilute bath, whose free energy is +21 kJ/mol by ωB97M-V at 1 mol/L, from three waters round each.", "ωB97M-V": 44.4, "PBE0-D3(BJ)": 50.1, "r²SCAN-D4": 45.8, "LC-ωPBE-D3(BJ)": 47.9, "ωB97M-V in C-PCM": 38.1}, {"member": "F⁻ with NH₄⁺", "note": "Associative. Its zero leaves out the coming together of F⁻ and NH₄⁺ from a dilute bath, whose free energy is −6 kJ/mol by ωB97M-V at 1 mol/L, from three waters round each.", "ωB97M-V": 66.1, "PBE0-D3(BJ)": 56.2, "r²SCAN-D4": 48.3, "LC-ωPBE-D3(BJ)": 66.5, "ωB97M-V in C-PCM": 65.3}, {"member": "HF₂⁻ with NH₄⁺", "note": "Associative. Its zero leaves out the coming together of HF₂⁻ and NH₄⁺ from a dilute bath, whose free energy is +11 kJ/mol by ωB97M-V at 1 mol/L, from three waters round each.", "ωB97M-V": 38.6, "PBE0-D3(BJ)": 44.0, "r²SCAN-D4": 35.7, "LC-ωPBE-D3(BJ)": 47.3, "ωB97M-V in C-PCM": 37.8}, {"member": "HF with HCl", "note": "Associative. Its zero leaves out the coming together of Cl⁻, H₃O⁺ and HF from a dilute bath, whose free energy is +45 kJ/mol by ωB97M-V at 1 mol/L, from three waters round each.", "ωB97M-V": 39.6, "PBE0-D3(BJ)": 43.8, "r²SCAN-D4": 41.7, "LC-ωPBE-D3(BJ)": 43.7, "ωB97M-V in C-PCM": 39.7}, {"member": "HF with H₃PO₄", "note": "Associative. Its zero leaves out the coming together of HF and H₃PO₄ from a dilute bath, whose free energy is +3 kJ/mol by ωB97M-V at 1 mol/L, from three waters round each.", "ωB97M-V": 47.6, "PBE0-D3(BJ)": 50.5, "r²SCAN-D4": 46.1, "LC-ωPBE-D3(BJ)": 46.3, "ωB97M-V in C-PCM": 52.9}, {"member": "H₃PO₄", "note": "Associative.", "ωB97M-V": 38.6, "PBE0-D3(BJ)": 40.8, "r²SCAN-D4": 38.5, "LC-ωPBE-D3(BJ)": 41.5, "ωB97M-V in C-PCM": 35.1}, {"member": "H₂PO₄⁻", "note": "Associative.", "ωB97M-V": 29.6, "PBE0-D3(BJ)": 21.0, "r²SCAN-D4": 17.2, "LC-ωPBE-D3(BJ)": 24.0, "ωB97M-V in C-PCM": 34.1}, {"member": "H₃PO₄ with H₃O⁺", "note": "Associative. Its zero leaves out the coming together of H₃PO₄ and H₃O⁺ from a dilute bath, whose free energy is +10 kJ/mol by ωB97M-V at 1 mol/L, from three waters round each.", "ωB97M-V": 38.5, "PBE0-D3(BJ)": 39.8, "r²SCAN-D4": 41.4, "LC-ωPBE-D3(BJ)": 41.0, "ωB97M-V in C-PCM": 50.2}, {"member": "water, helped by H₃PO₄", "note": "Associative.", "ωB97M-V": 48.8, "PBE0-D3(BJ)": 45.0, "r²SCAN-D4": 42.0, "LC-ωPBE-D3(BJ)": 47.7, "ωB97M-V in C-PCM": 48.5}, {"member": "water, helped by NH₃", "note": "Associative.", "ωB97M-V": 65.0, "PBE0-D3(BJ)": 58.0, "r²SCAN-D4": 45.8, "LC-ωPBE-D3(BJ)": 60.5, "ωB97M-V in C-PCM": 65.4}, {"member": "OH⁻ with N(CH₃)₄⁺", "note": "Associative. Its zero leaves out the coming together of C₄H₁₂N⁺ and OH⁻ from a dilute bath, whose free energy is +6 kJ/mol by ωB97M-V at 1 mol/L, from three waters round each.", "ωB97M-V": 72.0, "PBE0-D3(BJ)": 69.4, "r²SCAN-D4": 63.8, "LC-ωPBE-D3(BJ)": 68.0, "ωB97M-V in C-PCM": 74.9}, {"member": "HO₂⁻, keeping its O–O bond", "note": "Associative.", "ωB97M-V": 64.5, "PBE0-D3(BJ)": 54.5, "r²SCAN-D4": 46.6, "LC-ωPBE-D3(BJ)": 54.4, "CCSD(T)": 65.8, "ωB97M-V in C-PCM": 67.6}], "agreement": {"margin": 4.0, "all methods": {"on_each_member's_sign": {"agree": 19, "disagree": 0}, "on_each_pair's_order": {"agree": 96, "disagree": 10, "too_close_to_tell": 65}}, "PBE0-D3(BJ) against ωB97M-V": {"on_each_member's_sign": {"agree": 19, "disagree": 0}, "on_each_pair's_order": {"agree": 131, "disagree": 1, "too_close_to_tell": 39}, "mean_difference": -1.44, "mean_absolute_difference_as_percent_of_the_mean_size": 10.0, "mean_absolute_difference_in_changes_between_members_as_percent_of_their_mean_size": 39.1}, "r²SCAN-D4 against ωB97M-V": {"on_each_member's_sign": {"agree": 19, "disagree": 0}, "on_each_pair's_order": {"agree": 122, "disagree": 3, "too_close_to_tell": 46}, "mean_difference": -6.84, "mean_absolute_difference_as_percent_of_the_mean_size": 15.0, "mean_absolute_difference_in_changes_between_members_as_percent_of_their_mean_size": 50.6}, "LC-ωPBE-D3(BJ) against ωB97M-V": {"on_each_member's_sign": {"agree": 19, "disagree": 0}, "on_each_pair's_order": {"agree": 128, "disagree": 1, "too_close_to_tell": 42}, "mean_difference": 0.174, "mean_absolute_difference_as_percent_of_the_mean_size": 8.2, "mean_absolute_difference_in_changes_between_members_as_percent_of_their_mean_size": 34.5}, "ωB97M-V in C-PCM against ωB97M-V": {"on_each_member's_sign": {"agree": 19, "disagree": 0}, "on_each_pair's_order": {"agree": 129, "disagree": 2, "too_close_to_tell": 40}, "mean_difference": 2.09, "mean_absolute_difference_as_percent_of_the_mean_size": 7.3, "mean_absolute_difference_in_changes_between_members_as_percent_of_their_mean_size": 30.6}, "CCSD(T) against ωB97M-V": {"on_each_member's_sign": {"agree": 7, "disagree": 0}, "on_each_pair's_order": {"agree": 16, "disagree": 0, "too_close_to_tell": 5}, "mean_difference": 6.0, "mean_absolute_difference_as_percent_of_the_mean_size": 10.0, "mean_absolute_difference_in_changes_between_members_as_percent_of_their_mean_size": 30.0}}}, {"quantity": "the path's highest free energy above the separate reactants at 25 °C, in kJ/mol", "methods_and_checks": ["Each cluster is a free molecule, whose name gives the bond that breaks after a dash, or as atoms 1 and 2 of its SMILES, and one step's rate isn't a film's etch rate. The functionals' values are def2-TZVPD single points by PySCF 2.15.1, in SMD water unless another continuum is named, on B3LYP-D4's structures, which a learned potential proposed, and with B3LYP-D4's vibrations. Any CCSD(T) is Psi4 1.11's DLPNO, with MP2's correction to the basis limit and ωB97M-V's solvation. The separate reactants are the cluster alone, and the etchant with its waters, each at 1 mol/L but for water, which is pure. Every method's barrier is along the path whose top is the lowest found by ωB97M-V, though it may start from a minimum beside that path, and every method's highest free energy is on that same path, which needn't be the lowest by the other methods. These calculations missed their check against measurements. ωB97M-V's barriers are 13 kJ/mol (17%) off on average for molecules in water, and order 49 of 53 clearly different pairs rightly, but its differences are about as far off as the measured ones are large. Against films' etch rates it's 27 kJ/mol (30%) off for Si, Ge and their compounds, and 44 (54%) too low for metals' oxides. It orders only 24 of 35 clear pairs of films rightly, and wrongly makes nitride faster than silica in dilute HF, and Ge slower than Si in H₂O₂.", {"for": ["OH⁻", "H₃O⁺ (hydrolysis)", "water, helped by H₃PO₄", "water, helped by NH₃", "OH⁻ with N(CH₃)₄⁺"], "about": "Water's own path also runs in such a bath, so a barrier above water's doesn't mean that this etchant slows the step."}, {"for": ["two HF", "HF with H₃O⁺", "F⁻ with NH₄⁺", "HF₂⁻ with NH₄⁺", "HF with HCl", "HF with H₃PO₄", "H₃PO₄ with H₃O⁺", "OH⁻ with N(CH₃)₄⁺"], "about": "The etchant's parts start together, and the cost of bringing them together from a dilute bath is left out."}], "members": [{"member": "water", "ωB97M-V": 56.8, "PBE0-D3(BJ)": 53.7, "r²SCAN-D4": 47.2, "LC-ωPBE-D3(BJ)": 59.3, "CCSD(T)": 66.6, "ωB97M-V in C-PCM": 60.5}, {"member": "OH⁻", "ωB97M-V": 45.4, "PBE0-D3(BJ)": 43.2, "r²SCAN-D4": 35.7, "LC-ωPBE-D3(BJ)": 47.9, "CCSD(T)": 47.0, "ωB97M-V in C-PCM": 42.1}, {"member": "H₃O⁺ (hydrolysis)", "ωB97M-V": 54.2, "PBE0-D3(BJ)": 57.7, "r²SCAN-D4": 56.6, "LC-ωPBE-D3(BJ)": 57.4, "CCSD(T)": 56.3, "ωB97M-V in C-PCM": 49.8}, {"member": "HF", "ωB97M-V": 42.8, "PBE0-D3(BJ)": 44.7, "r²SCAN-D4": 38.7, "LC-ωPBE-D3(BJ)": 44.0, "CCSD(T)": 53.0, "ωB97M-V in C-PCM": 50.8}, {"member": "F⁻", "ωB97M-V": 62.1, "PBE0-D3(BJ)": 61.4, "r²SCAN-D4": 45.8, "LC-ωPBE-D3(BJ)": 72.8, "CCSD(T)": 69.3, "ωB97M-V in C-PCM": 53.3}, {"member": "two HF", "ωB97M-V": 48.2, "PBE0-D3(BJ)": 52.4, "r²SCAN-D4": 43.9, "LC-ωPBE-D3(BJ)": 53.5, "CCSD(T)": 58.7, "ωB97M-V in C-PCM": 57.4}, {"member": "H₂F₃⁻", "ωB97M-V": 33.5, "PBE0-D3(BJ)": 37.8, "r²SCAN-D4": 27.4, "LC-ωPBE-D3(BJ)": 41.0, "ωB97M-V in C-PCM": 38.1}, {"member": "HF with H₃O⁺", "ωB97M-V": 44.4, "PBE0-D3(BJ)": 50.1, "r²SCAN-D4": 45.8, "LC-ωPBE-D3(BJ)": 47.9, "ωB97M-V in C-PCM": 38.1}, {"member": "F⁻ with NH₄⁺", "ωB97M-V": 64.5, "PBE0-D3(BJ)": 56.2, "r²SCAN-D4": 48.3, "LC-ωPBE-D3(BJ)": 66.5, "ωB97M-V in C-PCM": 51.9}, {"member": "HF₂⁻ with NH₄⁺", "ωB97M-V": 38.6, "PBE0-D3(BJ)": 44.0, "r²SCAN-D4": 35.7, "LC-ωPBE-D3(BJ)": 47.3, "ωB97M-V in C-PCM": 37.8}, {"member": "HF with HCl", "ωB97M-V": 39.6, "PBE0-D3(BJ)": 43.8, "r²SCAN-D4": 41.7, "LC-ωPBE-D3(BJ)": 43.7, "ωB97M-V in C-PCM": 39.7}, {"member": "HF with H₃PO₄", "ωB97M-V": 47.6, "PBE0-D3(BJ)": 50.5, "r²SCAN-D4": 44.5, "LC-ωPBE-D3(BJ)": 46.3, "ωB97M-V in C-PCM": 52.9}, {"member": "H₃PO₄", "ωB97M-V": 38.6, "PBE0-D3(BJ)": 40.8, "r²SCAN-D4": 38.5, "LC-ωPBE-D3(BJ)": 41.5, "ωB97M-V in C-PCM": 35.1}, {"member": "H₂PO₄⁻", "ωB97M-V": 29.3, "PBE0-D3(BJ)": 20.6, "r²SCAN-D4": 17.1, "LC-ωPBE-D3(BJ)": 24.0, "ωB97M-V in C-PCM": 24.5}, {"member": "H₃PO₄ with H₃O⁺", "ωB97M-V": 38.5, "PBE0-D3(BJ)": 39.8, "r²SCAN-D4": 41.4, "LC-ωPBE-D3(BJ)": 41.0, "ωB97M-V in C-PCM": 50.2}, {"member": "water, helped by H₃PO₄", "ωB97M-V": 48.8, "PBE0-D3(BJ)": 45.0, "r²SCAN-D4": 42.0, "LC-ωPBE-D3(BJ)": 47.7, "ωB97M-V in C-PCM": 48.5}, {"member": "water, helped by NH₃", "ωB97M-V": 65.0, "PBE0-D3(BJ)": 58.0, "r²SCAN-D4": 45.8, "LC-ωPBE-D3(BJ)": 60.5, "ωB97M-V in C-PCM": 65.4}, {"member": "OH⁻ with N(CH₃)₄⁺", "ωB97M-V": 34.6, "PBE0-D3(BJ)": 33.9, "r²SCAN-D4": 28.1, "LC-ωPBE-D3(BJ)": 36.1, "ωB97M-V in C-PCM": 29.4}, {"member": "HO₂⁻, keeping its O–O bond", "ωB97M-V": 41.4, "PBE0-D3(BJ)": 36.8, "r²SCAN-D4": 28.3, "LC-ωPBE-D3(BJ)": 44.2, "CCSD(T)": 46.2, "ωB97M-V in C-PCM": 30.8}], "agreement": {"margin": 4.0, "all methods": {"on_each_member's_sign": {"agree": 19, "disagree": 0}, "on_each_pair's_order": {"agree": 74, "disagree": 18, "too_close_to_tell": 79}}, "PBE0-D3(BJ) against ωB97M-V": {"on_each_member's_sign": {"agree": 19, "disagree": 0}, "on_each_pair's_order": {"agree": 116, "disagree": 1, "too_close_to_tell": 54}, "mean_difference": -0.184, "mean_absolute_difference_as_percent_of_the_mean_size": 8.5, "mean_absolute_difference_in_changes_between_members_as_percent_of_their_mean_size": 44.7}, "r²SCAN-D4 against ωB97M-V": {"on_each_member's_sign": {"agree": 19, "disagree": 0}, "on_each_pair's_order": {"agree": 101, "disagree": 5, "too_close_to_tell": 65}, "mean_difference": -6.39, "mean_absolute_difference_as_percent_of_the_mean_size": 15.9, "mean_absolute_difference_in_changes_between_members_as_percent_of_their_mean_size": 65.8}, "LC-ωPBE-D3(BJ) against ωB97M-V": {"on_each_member's_sign": {"agree": 19, "disagree": 0}, "on_each_pair's_order": {"agree": 116, "disagree": 0, "too_close_to_tell": 55}, "mean_difference": 2.56, "mean_absolute_difference_as_percent_of_the_mean_size": 8.4, "mean_absolute_difference_in_changes_between_members_as_percent_of_their_mean_size": 36.5}, "ωB97M-V in C-PCM against ωB97M-V": {"on_each_member's_sign": {"agree": 19, "disagree": 0}, "on_each_pair's_order": {"agree": 101, "disagree": 8, "too_close_to_tell": 62}, "mean_difference": -0.926, "mean_absolute_difference_as_percent_of_the_mean_size": 11.9, "mean_absolute_difference_in_changes_between_members_as_percent_of_their_mean_size": 65.2}, "CCSD(T) against ωB97M-V": {"on_each_member's_sign": {"agree": 7, "disagree": 0}, "on_each_pair's_order": {"agree": 13, "disagree": 0, "too_close_to_tell": 8}, "mean_difference": 6.6, "mean_absolute_difference_as_percent_of_the_mean_size": 13.2, "mean_absolute_difference_in_changes_between_members_as_percent_of_their_mean_size": 48.4}}}, {"quantity": "the free energy of the whole reaction with the neutral reagent, between separate molecules with no explicit water at 25 °C, in kJ/mol", "methods_and_checks": ["Each cluster is a free molecule, whose name gives the bond that breaks after a dash, or as atoms 1 and 2 of its SMILES, and one step's rate isn't a film's etch rate. The functionals' values are def2-TZVPD single points by PySCF 2.15.1, in SMD water unless another continuum is named, on B3LYP-D4's structures, which a learned potential proposed, and with B3LYP-D4's vibrations. Any CCSD(T) is Psi4 1.11's DLPNO, with MP2's correction to the basis limit and ωB97M-V's solvation. The separate reactants are the cluster alone, and the etchant with its waters, each at 1 mol/L but for water, which is pure.", "Against eight measured equilibria, ωB97M-V's net reactions are 28 kJ/mol (109%) too favourable for the four in which HF replaces a borate's OH, and 6 (47%) off on average for the rest.", {"for": ["HF"], "about": "Against the NBS tables (Wagman et al., J. Phys. Chem. Ref. Data 11, Suppl. 2, 1982), ωB97M-V in SMD hydrates a lone HF 14 kJ/mol (43%) too weakly, and a water 4 kJ/mol (16%) too strongly, which by itself makes the side with HF too high."}], "members": [{"member": "water", "ωB97M-V": -34.1, "PBE0-D3(BJ)": -31.5, "r²SCAN-D4": -37.3, "LC-ωPBE-D3(BJ)": -29.9, "CCSD(T)": -32.8, "ωB97M-V in C-PCM": -38.2}, {"member": "HF", "ωB97M-V": -61.2, "PBE0-D3(BJ)": -57.0, "r²SCAN-D4": -66.9, "LC-ωPBE-D3(BJ)": -55.8, "CCSD(T)": -60.9, "ωB97M-V in C-PCM": -62.5}, {"member": "H₃PO₄", "ωB97M-V": -20.3, "PBE0-D3(BJ)": -18.3, "r²SCAN-D4": -22.3, "LC-ωPBE-D3(BJ)": -19.4, "CCSD(T)": -20.9, "ωB97M-V in C-PCM": -22.8}], "agreement": {"margin": 4.0, "all methods": {"on_each_member's_sign": {"agree": 3, "disagree": 0}, "on_each_pair's_order": {"agree": 3, "disagree": 0}}, "PBE0-D3(BJ) against ωB97M-V": {"on_each_member's_sign": {"agree": 3, "disagree": 0}, "on_each_pair's_order": {"agree": 3, "disagree": 0}, "mean_difference": 2.93, "mean_absolute_difference_as_percent_of_the_mean_size": 7.6, "mean_absolute_difference_in_changes_between_members_as_percent_of_their_mean_size": 5.4}, "r²SCAN-D4 against ωB97M-V": {"on_each_member's_sign": {"agree": 3, "disagree": 0}, "on_each_pair's_order": {"agree": 3, "disagree": 0}, "mean_difference": -3.63, "mean_absolute_difference_as_percent_of_the_mean_size": 9.4, "mean_absolute_difference_in_changes_between_members_as_percent_of_their_mean_size": 9.0}, "LC-ωPBE-D3(BJ) against ωB97M-V": {"on_each_member's_sign": {"agree": 3, "disagree": 0}, "on_each_pair's_order": {"agree": 3, "disagree": 0}, "mean_difference": 3.5, "mean_absolute_difference_as_percent_of_the_mean_size": 9.1, "mean_absolute_difference_in_changes_between_members_as_percent_of_their_mean_size": 11.0}, "CCSD(T) against ωB97M-V": {"on_each_member's_sign": {"agree": 3, "disagree": 0}, "on_each_pair's_order": {"agree": 3, "disagree": 0}, "mean_difference": 0.333, "mean_absolute_difference_as_percent_of_the_mean_size": 1.9, "mean_absolute_difference_in_changes_between_members_as_percent_of_their_mean_size": 4.6}, "ωB97M-V in C-PCM against ωB97M-V": {"on_each_member's_sign": {"agree": 3, "disagree": 0}, "on_each_pair's_order": {"agree": 3, "disagree": 0}, "mean_difference": -2.63, "mean_absolute_difference_as_percent_of_the_mean_size": 6.8, "mean_absolute_difference_in_changes_between_members_as_percent_of_their_mean_size": 6.8}}}]}